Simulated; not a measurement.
{"formula": "C19H13N", "space_group": "P-1", "property": "effective masses", "method": {"name": "r²SCAN+rVV10 without spin–orbit coupling or phonons, as the bare bands' conductivity masses, averaged over each edge's carriers at 300 K", "program": "The DFT code and BoltzTraP2 26.3.1", "known_error": "We have no test on crystals of molecules or on bands as narrow as its electrons', whose masses depend strongly on the functional, and whose real carriers often hop as small polarons."}, "notes": ["A carrier's mass is the harmonic mean over directions.", "The distance to the next band is the least at one k-point, among the states within 0.1 eV of the edge.", "A density-of-states mass gives the effective density of states at 300 K, and can lie under the conductivity mass where a band isn't parabolic.", "Coordinates of k are in the reciprocal axes of the conventional cell.", "The remaining notes are on the crystal's structure and ground state.", "In a crystal of molecules, the gap in r²SCAN+rVV10 was typically 35 to 45% narrower than by G₀W₀ in our tests."], "values": {"electron_mass_mₑ": 3.2, "electron_masses_by_direction_mₑ": {"at 25° from [110]": 2.1, "at 13° from c": 3.0, "at 25° from a": 7.6}, "electron_density_of_states_mass_mₑ": 2.8, "effective_density_of_conduction_states_at_300_K_per_cm3": 1.2e+20, "conduction_bottom_at": "Γ", "distance_to_the_next_conduction_band_eV": 0.09, "hole_mass_mₑ": 2.7, "hole_masses_by_direction_mₑ": {"at 5° from a": 1.1, "at 7° from the normal to the ab plane": 7.9, "at 6° from b": 21}, "hole_density_of_states_mass_mₑ": 3.7, "effective_density_of_valence_states_at_300_K_per_cm3": 1.8e+20, "valence_top_at": "zone-boundary point k = (0.5, −0.5, 0)", "distance_to_the_next_valence_band_eV": 0.0}, "structure": {"cell": {"a": 6.109, "b": 9.875, "c": 10.691, "alpha": 104.46, "beta": 105.44, "gamma": 89.99}, "sites": [["C", "2i", 0.0082, 0.3055, 0.3712], ["C", "2i", 0.0534, 0.6992, 0.7666], ["C", "2i", 0.0578, 0.751, 0.4276], ["C", "2i", 0.091, 0.2684, 0.8496], ["C", "2i", 0.1068, 0.6657, 0.2005], ["C", "2i", 0.1352, 0.1874, 0.6259], ["C", "2i", 0.1277, 0.7596, 0.5734], ["C", "2i", 0.1831, 0.675, 0.341], ["C", "2i", 0.2089, 0.1964, 0.7644], ["C", "2i", 0.2295, 0.5888, 0.1145], ["C", "2i", 0.2537, 0.7693, 0.85], ["C", "2i", 0.2642, 0.0222, 0.178], ["C", "2i", 0.3456, 0.0272, 0.3158], ["C", "2i", 0.3348, 0.835, 0.6587], ["C", "2i", 0.3781, 0.6054, 0.3882], ["C", "2i", 0.3925, 0.0896, 0.1216], ["C", "2i", 0.3984, 0.8376, 0.798], ["C", "2i", 0.4176, 0.5222, 0.1638], ["C", "2i", 0.4923, 0.5305, 0.3021], ["H", "2i", 0.0596, 0.3539, 0.1951], ["H", "2i", 0.103, 0.9652, 0.1197], ["H", "2i", 0.1481, 0.2777, 0.9569], ["H", "2i", 0.166, 0.3624, 0.4359], ["H", "2i", 0.1689, 0.5809, 0.0077], ["H", "2i", 0.2331, 0.1312, 0.5609], ["H", "2i", 0.2498, 0.9711, 0.3619], ["H", "2i", 0.3044, 0.7737, 0.9564], ["H", "2i", 0.3625, 0.1473, 0.8028], ["H", "2i", 0.338, 0.0867, 0.0156], ["H", "2i", 0.3572, 0.5214, 0.6601], ["H", "2i", 0.4375, 0.6126, 0.4947], ["H", "2i", 0.5096, 0.4629, 0.097], ["N", "2i", 0.4634, 0.9037, 0.6048]], "relaxed_in": "r²SCAN+rVV10", "starting_structure": "a measured one from the Crystallography Open Database"}, "ground_state": {"method": "r²SCAN+rVV10", "program": "dft", "energy_above_hull_meV_per_atom": 168, "magnetic_order": "none"}, "run_times": {"this_property": ["r²SCAN+rVV10 single point with band energies, 5 runs (66 atoms, 16 k-points): from 20 s (bands at 55 k-points) to 1.8 min (bands at 320 k-points) on 16 vCPUs, summing to 4.4 min.", "BoltzTraP2, band interpolation and Boltzmann transport (66 atoms, 5 bands, 382 irreducible k-points): 5 s on 4 vCPUs (AMD EPYC).", "Together these used 71 vCPU-minutes."]}}